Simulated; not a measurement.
{"formula": "FeNiPt2", "space_group": "I4/mmm", "property": "Bader charges", "method": {"name": "r²SCAN, with Bader's analysis of the density", "program": "our DFT code", "known_error": "In our tests on over 100 crystals, our DFT code's and VASP's mean charges of an element differed by 0.01 e in the median, and by about 0.3 e at most, in perchlorates, where our DFT code's match a calculation with all the electrons."}, "notes": ["A Bader charge is not an oxidation state: in a salt it's usually smaller, and in an alloy it also counts how the atoms share the space.", "Our own script averages the atoms' charges, and gives any maximum of the density on a bond between two like atoms of a non-metal or metalloid to those atoms.", "Electrons between the atoms, as in an electride, count as an atom's unless the density has a maximum there.", "The values leave out spin–orbit coupling.", "The remaining notes are on the crystal's structure and ground state.", "r²SCAN puts the magnetic metals Cr, Fe and Co too low in energy beside many of their compounds, so one that has been made can seem unstable, most of all where that element is among its competing phases.", "r²SCAN can give a metal moments that are too large, or that the real one lacks, and can choose the wrong order."], "caution": "The crystal's structure or ground state is in some doubt; see the notes after the results.", "structure": {"cell": {"a": 3.862, "c": 7.248}, "sites": [["Fe", "2a", 0, 0, 0], ["Ni", "2b", 0, 0, 0.5], ["Pt", "4d", 0, 0.5, 0.25]], "relaxed_in": "r²SCAN", "starting_structure": "a calculated one from the Alexandria database"}, "values": {"mean_charges_e": {"Fe": 0.91, "Ni": 0.32, "Pt": -0.62}, "mean_basin_volumes_Å3": {"Fe": 9.6, "Ni": 10.3, "Pt": 17.1}}, "ground_state": {"method": "r²SCAN", "program": "our DFT code", "energy_above_hull_meV_per_atom": 17, "magnetic_order": "ferromagnetic"}, "notes_on_the_results": {"notes": ["The remaining notes are on the crystal's structure and ground state.", "The crystal lies 17 meV per atom above another structure of this formula, one from the Materials Project in space group P4/mmm."]}, "run_times": {"this_property": ["Our DFT code, r²SCAN single point with Bader charges (4 atoms, 3,888 k-points, spin-polarised): 1.8 min on 4 vCPUs (AMD EPYC)."]}}